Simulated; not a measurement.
{"material": "amorphous Zn₇₄Mg₁₅Zr₁₁ oxide", "nominal_atomic_percent": {"Mg": 7.11, "O": 52.61, "Zn": 35.07, "Zr": 5.21}, "how_its_cells_were_made": "The learned potential PET-MAD-S 1.6 cooled 6 melts of about 99 atoms (starting temperature 2400 to 2700 K) at 55 to 160 K/ps, with its pressure corrected to DFT's, to 45% of their starting temperature, and then to 300 K in a few ps. VASP, in r²SCAN+rVV10 without spin, then relaxed each glass's atoms and volume at 0 K. Springs kept the hot anions from pairing. So fast a quench leaves more disorder than a real glass has, and the composition may really crystallise or unmix.", "cell": "Number 3 of 6. One cell's values scatter about the glass's.", "atoms_in_the_cell": {"Mg": 7, "O": 52, "Zn": 35, "Zr": 5}, "structure": {"method": "A learned potential's quench, last relaxed in r²SCAN+rVV10 by our DFT code.", "cubic_cell_side_angstrom": 10.689, "positions_angstrom": {"Mg": [[5.02, 3.5, 0.26], [7.7, 1.61, 0.19], [7.09, 0.26, 3.34], [3.23, 6.13, 9.95], [8.13, 7.02, 9.33], [4.97, 8.34, 8.68], [0.12, 2.07, 9.61]], "O": [[3.85, 2.74, 1.59], [6.25, 9.97, 4.79], [2.65, 3.95, 3.84], [0.79, 3.49, 0.37], [6.35, 8.7, 1.77], [8.95, 7.66, 5.36], [7.67, 1.85, 8.91], [8.13, 9.99, 7.14], [8.3, 2.61, 6.22], [2.49, 10.49, 6.75], [2.11, 1.7, 9.63], [4.1, 7.93, 10.57], [4.86, 6.19, 3.1], [4.85, 3.03, 9.15], [8.68, 8.93, 10.21], [6.96, 6.45, 0.29], [3.54, 0.94, 4.1], [6.47, 0.79, 1.53], [0.26, 5.6, 2.94], [1.21, 7.54, 7.15], [4.99, 9.07, 6.88], [6.04, 6.9, 5.6], [2.54, 3.22, 6.71], [1.55, 8.59, 2.09], [2.08, 4.93, 8.82], [9.35, 7.69, 2.38], [5.31, 1.36, 6.73], [9.92, 6.58, 8.65], [0.43, 2.12, 5.32], [7.82, 5.18, 3.31], [0.69, 9.78, 4.68], [9.64, 1.08, 0.23], [6.43, 2.14, 3.8], [8.88, 10.34, 2.91], [6.87, 7.87, 8.17], [7.42, 5.16, 8.45], [1.29, 1.15, 2.45], [4.28, 6.5, 8.27], [2.91, 6.08, 5.42], [4.25, 5.28, 0.66], [1.3, 6.69, 10.62], [3.37, 8.94, 4.52], [10.43, 5.01, 5.62], [5.59, 4.32, 5.84], [9.37, 2.78, 2.88], [1.27, 9.5, 9.75], [3.59, 10.33, 1.52], [10.27, 3.59, 8.41], [6.91, 3.35, 0.8], [5.62, 10.25, 9.46], [10.57, 0.63, 8.09], [9.32, 5.14, 0.42]], "Zn": [[2.55, 9.0, 0.43], [2.64, 6.12, 7.31], [8.31, 6.22, 1.7], [3.09, 3.12, 8.53], [10.41, 4.05, 1.87], [9.74, 8.97, 4.01], [8.74, 1.05, 7.39], [10.09, 10.19, 9.82], [7.46, 3.3, 2.66], [0.7, 7.85, 9.02], [0.61, 0.42, 6.2], [1.95, 2.19, 4.1], [2.03, 0.17, 8.54], [1.41, 5.36, 4.46], [7.39, 9.7, 8.93], [9.5, 3.03, 4.78], [0.67, 3.54, 6.76], [1.94, 8.72, 5.88], [3.72, 4.14, 5.54], [9.37, 6.1, 4.15], [5.83, 5.71, 7.39], [7.5, 4.61, 10.27], [2.21, 2.04, 0.87], [4.86, 1.57, 2.67], [8.26, 9.1, 1.44], [4.3, 7.27, 4.72], [3.63, 4.6, 2.37], [5.35, 10.14, 0.7], [10.11, 6.72, 6.7], [0.45, 7.1, 1.68], [10.06, 1.02, 2.17], [6.39, 2.55, 5.7], [8.3, 3.58, 7.92], [6.27, 5.43, 4.38], [5.7, 1.41, 8.63]], "Zr": [[4.44, 10.6, 5.75], [2.32, 10.09, 3.11], [6.97, 8.63, 6.18], [0.27, 5.04, 9.77], [5.33, 7.07, 1.28]]}}, "density": {"method": "The volume that VASP's r²SCAN+rVV10 gave after the learned potential's quench.", "known_error": "It was 4% from the measured density (root mean square) in 45 oxide glasses and dense films.", "g_per_cm3": 5.09}, "thermal_conductivity": {"method": "Calculated by the harmonic theory of Allen and Feldman, in r²SCAN+rVV10 without spin, by our plane-wave PAW DFT code. That relaxed the cell's atoms again at its volume, to 0.003 eV/Å, and found its force constants by perturbation theory, at 500 eV and Γ. They were interpolated to 4×4×4 wavevectors, with the long-ranged forces of the Born charges. A mode's diffusivity sums its couplings to the others by the heat flux, and we gave that sum's delta function a Gaussian's standard deviation of 1 meV, which is four spacings of the lower half of the modes. The modes have Bose–Einstein statistics, and the structure is frozen at every temperature. Anharmonicity, the long free paths of sound waves, any electrons' heat and a film's interfaces are left out.", "known_error": "It usually reads low, and it failed its check on films. For about 55 bulk oxide glasses at room temperature, it gave a median 0.8 of the measured value, and 0.65 to 1.1 for eight in ten. About a quarter of those were measured as diffusivities, which we multiplied by our own heat capacities. For 19 oxide and nitride films the median was 0.8 too, but that range was 0.5 to 1.6, and it predicted the changes between one laboratory's films no better than assuming none. In–Zn and In–Ga–Zn oxides read 0.45 to 0.75, and no oxide of Hf or Zr could be checked. Other temperatures are nearly unchecked, and the cold values can be much lower still, as Si₃N₄'s was at 100 K.", "at_300_k_w_per_m_k": 0.801, "along_x_y_and_z_at_300_k_w_per_m_k": [0.783, 0.814, 0.806], "by_temperature_w_per_m_k": {"100 K": 0.454, "150 K": 0.595, "200 K": 0.691, "250 K": 0.757, "300 K": 0.801, "400 K": 0.854, "500 K": 0.883, "600 K": 0.9}}, "dielectric_response": {"method": "Perturbation theory in r²SCAN+rVV10 by our DFT code, on a shifted 2×2×2 mesh, with the ions' part from the harmonic modes at Γ. One soft mode can dominate that part in a cell.", "known_error": "These weren't themselves checked against measurements. In 356 oxide cells both constants were a median 2% above those of a method in VASP, whose static constant erred by about 25% against measured oxides. That one was 1.6 to 1.8 times too high for five of nine films with much La or Zr, and only 0.4 to 0.6 of the four highest measured constants, those of Nb₂O₅, SrTa₂O₆, LaLuO₃ and a bismuth borate.", "electronic_dielectric_constant": 3.96, "static_dielectric_constant": 12.8, "mean_born_charges_e": {"Mg": 2.01, "O": -2.13, "Zn": 2.07, "Zr": 4.83}}, "notes_on_the_results": {"remarks": ["1 of the 6 melts showed Bragg peaks at first, and ended amorphous only when cooled again, faster."]}, "run_times": ["r²SCAN+rVV10 relaxation, perturbation theory with a field and Allen–Feldman sums in our DFT code (99 atoms): 832 s on 16 vCPUs (AMD EPYC)."]}